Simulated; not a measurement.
{"formula": "CaAlSiO4F", "space_group": "C2/c", "property": "point defect", "of": {"defect": "Ti on Al's site"}, "method": {"name": "r²SCAN supercell at one k-point, searched from several starting structures in PBEsol, relaxed in VASP, given its energies by single points in our DFT code, corrected for its size, and set against HSE06's band edges", "program": "VASP 6.6.1 for the supercells' structures, with our DFT code for their energies, our DFT code for the band edges and the permittivity, and pydefect 0.10.1 for the correction", "known_error": "Twenty donors' levels were 0.15 eV from measured ones on average, but the seven deeper than 0.1 eV were 0.4 off and the worst 1.4; formation energies were 0.5 eV off for Schottky and Frenkel pairs, nearly all in halides, and a like calculation of neutral oxygen vacancies was 0.8 eV off. All those tests but the oxygen vacancies' had VASP's energies for the supercells, and not our DFT code's. The cells weren't relaxed again in our DFT code, which would usually change the energies only slightly. A capture's relaxation and emission peak are more sensitive to that."}, "notes": ["Charges from +1 to −3 were calculated, in a supercell of 80 atoms whose images lie 9.8 Å apart. There, at one mean-value k-point, away from Γ, VASP relaxed 20 defect structures with PBEsol, and then, with r²SCAN, the best at each charge that the defect held. A relaxation stops, often at its first step in the second functional, once it is predicted to gain under 4 meV more in the first or 8 meV in the second, and that gain is counted. One that runs out of steps may have up to 50 meV left. The size correction (after Kumagai and Oba) uses a static permittivity of 7.2 to 12.4 by axis.", "The remaining notes are on the crystal's structure and ground state.", "The gap in r²SCAN is typically 20 to 30% too narrow, by our tests."], "values": {"host_band_gap_eV": 7.27, "stable_charges": [1, 0, -1, -2, -3], "transition_levels": [{"charges": "+1/0", "above_valence_band_eV": 3.75, "below_conduction_band_eV": 3.52}, {"charges": "0/-1", "above_valence_band_eV": 5.99, "below_conduction_band_eV": 1.27}, {"charges": "-1/-2", "above_valence_band_eV": 7.13, "below_conduction_band_eV": 0.14}, {"charges": "-2/-3", "above_valence_band_eV": 7.18, "below_conduction_band_eV": 0.09}], "formation_energy_with_fermi_level_at_valence_band_top_eV": {"+1": -3.12, "0": 0.62, "-1": 6.62, "-2": 13.75, "-3": 20.93}, "formation_energy_with_fermi_level_in_mid_gap_eV": 0.51, "growth_for_these_energies": {"favours_the_defect": "most", "chemical_potentials_from_elements_at_0_K_eV": {"Ti": -1.32, "Al": -1.72}, "in_equilibrium_with": ["solid CaF₂ from the Materials Project", "solid SiO₂ from the Materials Project", "solid Ca₃Al₂Si₃O₁₂ from the Materials Project", "solid Ti₂O₃ from the Materials Project"]}, "unpaired_electrons": {"+1": 0, "0": 1, "-1": 2, "-2": 1, "-3": 2}, "capture_of_a_carrier": {"charge_before": 0, "captures": "hole", "zero_phonon_line_eV": 3.75, "relaxation_energy_eV": 1.25, "mean_phonon_energy_meV": 87, "huang_rhys_factor": null, "classical_barrier_to_nonradiative_capture_eV": null, "emission_peak_if_radiative_eV": 2.5, "emission_width_at_300_K_eV": 0.8}}, "structure": {"cell": {"a": 6.445, "b": 8.503, "c": 6.923, "beta": 114.81}, "sites": [["Ca", "4e", 0, 0.3356, 0.25], ["Al", "4a", 0, 0, 0], ["Si", "4e", 0, 0.6855, 0.25], ["O", "8f", 0.0981, 0.2054, 0.6113], ["O", "8f", 0.196, 0.4345, 0.9075], ["F", "4e", 0, 0.0676, 0.25]], "relaxed_in": "r²SCAN", "starting_structure": "a measured one from the Crystallography Open Database"}, "ground_state": {"method": "r²SCAN", "program": "our DFT code", "energy_above_hull_meV_per_atom": 0, "magnetic_order": "none"}, "notes_on_the_results": {"notes": ["Aligned by the mean electrostatic potential, HSE06's valence-band top lies 0.85 eV below r²SCAN's, and its conduction-band bottom 0.23 eV above r²SCAN's, whose gap is 6.18 eV with the supercell's settings. Unless it is said below, a deep level stays put while those edges move, so its depth changes by that edge's shift.", "The formation energies and levels are from single points in our DFT code with r²SCAN, at the same k-point, on the structures that VASP relaxed: the perfect cell's and the defect's at charges of +1, 0, −1, −2 and −3. The elements' energies are our DFT code's too, as the chemical potentials are. The structures, the spins, the orbitals that decide which states count and the relaxation that follows a capture are VASP's. So are r²SCAN's own gap and band edges above, and the energy by which the perfect crystal traps a carrier, which therefore compares only roughly with the energies here.", "At a charge of +1, it has 4 O at 1.91 to 1.94 Å and 2 F at 1.91 Å, where Al had 2 F at 1.82 Å and 4 O at 1.87 to 1.91 Å. At a charge of 0, with one unpaired electron and 93% of the atoms' spin on one Ti, it has 4 O at 1.96 to 2.06 Å and 2 F at 1.97 Å, where Al had 2 F at 1.82 Å and 4 O at 1.87 to 1.91 Å. At a charge of −1, with two unpaired electrons and 95% of the atoms' spin on one Ti, it has 2 F at 2.02 Å and 4 O at 2.11 to 2.14 Å, where Al had 2 F at 1.82 Å and 4 O at 1.87 to 1.91 Å. At a charge of −2, with one unpaired electron and 89% of the atoms' spin on one Ti, it has 4 O at 1.99 to 2.39 Å and 2 F at 2.02 to 2.07 Å, where Al had 2 F at 1.82 Å and 4 O at 1.87 to 1.91 Å, and lies 0.5 Å off the site, and one O atom has moved 0.9 Å off its site. At a charge of −3, with two unpaired electrons and 89% of the atoms' spin on one Ti, it has 2 F at 2.05 to 2.09 Å and 4 O at 2.16 to 2.44 Å, where Al had 2 F at 1.82 Å and 4 O at 1.87 to 1.91 Å, and lies 0.5 Å off the site, and one O atom has moved 1.1 Å away from the defect's site.", "At a charge of 0 the defect can capture a hole from the valence-band top, which frees 3.75 eV. The atoms then move, by 1.9 amu^½ Å in mass-weighted distance, and give 1.25 eV to phonons, so the emission peaks at 2.50 eV. Of that relaxation, 0.50 eV is the correction for the cell's size, mostly for the ions' polarisation beyond it. The motion and its forces are only those within the cell. By the forces that set off that motion, the phonons' mean energy is 87 meV. That makes the band 0.78 eV wide at half its height in the cold, and 0.80 eV at 300 K. The classical barrier to capture and the Huang–Rhys factor are too sensitive to the small forces that were left on the initial structure to be given. Any error in HSE06's gap passes into these energies. Stiff modes rule the phonons' mean energy, so a Huang–Rhys factor made from it would be a lower bound. The hole is taken from its band's edge, though by this method it first traps itself in this crystal, by 0.91 eV, which would lower the zero-phonon line by as much. In our tests in GaN, this method's emission peaks were 0.15 to 0.9 eV too low.", "Where Ti has a partly filled d or f shell, its levels are less sure, since r²SCAN misplaces such a shell. That near the conduction-band bottom, and at so high a charge, (−1/−2) and (−2/−3) may not lie in the gap at all, given the error of the correction for the cell's size.", "F₂ and O₂ are taken as no richer than at 1000 K and 1 bar, and all else is at 0 K. With the Fermi level less than 3.12 eV above the valence-band top, or less than 0.65 eV below the conduction-band bottom, its energy is below zero, so it would form until it had pushed the Fermi level back.", "The size correction reaches 2.0 eV, so the energy at a charge of −3 is less sure. The level (−1/−2) lies inside r²SCAN's own conduction band, and would leave the gap if it moved with that edge to HSE06's. The level (−2/−3) lies inside r²SCAN's own conduction band, and would leave the gap if it moved with that edge to HSE06's. The charge −2 is stable by only 0.03 eV, which is within this method's error, so it may not be stable at all. Each charge's spin was chosen in PBEsol, at a k-point that splits degenerate levels, so a higher one may be the true one. Only the nearest neighbours are listed, so longer bonds may be left out. HSE06 often makes so wide a gap too narrow, by a few tenths of an eV or, in the widest, by over 2 eV, so levels may lie further from one edge or both than is given, and one just inside the true gap may be missed. The edges' error also passes into the formation energies of charged states, and of those with a shallow or localised carrier."]}, "run_times": {"this_property": ["Our DFT code, r²SCAN single point, 7 runs: from 8 s (16 atoms, 63 k-points) to 39 s (80 atoms, 1 k-point, spin-polarised, charged cell) on 4 vCPUs, summing to 2.5 min.", "Our DFT code, HSE06 single point (16 atoms, 30 k-points): 19 s on 16 vCPUs (AMD EPYC).", "Our DFT code, r²SCAN single point with band energies (16 atoms, 135 k-points, bands at 4 k-points): 17 s on 4 vCPUs (AMD EPYC).", "Our DFT code, r²SCAN DFPT Γ-point phonons, permittivity and Born charges with their ground state (16 atoms, 63 k-points, further k-points of its own for the field's response): 32 s on 16 vCPUs (AMD EPYC).", "pydefect, finite-size charge corrections, 23 runs: 1 to 4 s each on 4 vCPUs, summing to 63 s.", "Its runs, timed or not, include those on the perfect crystal, and any on an element, but not those behind its hull of competing phases."]}}